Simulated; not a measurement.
{"series": "A molecule breaks one of a surface atom's bonds (the etchant: HBr; the proton's relay: none; the surface: Si(100)-(2×1), with one H on each dimer atom; the site: 1; the atom's end groups at first: Br; the kind of bond: one to the solid; the earlier steps' gas: HBr)", "what_changes": "the number of earlier steps on that atom, and where an atom has unlike bonds the one that breaks", "about": "These values are gathered from the members' own records, and the series may have further members that aren't given here. A pair of members is compared in the methods that have both. The methods disagree on it if two put it in opposite orders, each by more than any stated margin, and it's otherwise too close to tell if one is within that margin. Signs are counted likewise. A percentage is null where the mean size is within the margin. Agreement between methods doesn't show that they're right.", "quantities": [{"quantity": "the barrier from the lowest earlier minimum on the surface to the saddle, in eV"}, {"quantity": "the largest rise on the whole way from the reactants to the products, any desorption included, in eV"}, {"quantity": "the saddle's energy from the gas, in eV"}, {"quantity": "the adsorption energy, in eV", "methods_and_checks": [{"for": ["0, (*Si)₂(*SiH)SiBr, bond to *Si (a back bond)"], "about": "Plane-wave PAW DFT on slabs in VASP 6.6.1, with no zero-point terms. A learned potential proposed the structures, r²SCAN+rVV10 converged them, and any other method is a single point on those. Where 17 saddles from the same search were set against experiments, mostly for small molecules on silicon and metals, r²SCAN+rVV10's energy from the gas was off by 0.38 eV on average (70% of their mean size), and too low in 16. Against seven measured activation energies of eliminations from silanes, halodisilanes and germanes in the gas, r²SCAN+rVV10 with zero-point terms was off by 0.18 eV on average (8%), and missed our mark on the changes between like reactions (0.28 eV off, or about 100% of their mean size). On those molecules ωB97M-V (7%) and CCSD(T) (5%) met our marks. The highest step of one atom's removal didn't predict the measured activation energies of eight whole etches of Si and SiO₂, and missed our mark. Three of those, all by halogens or their atoms, had a stage for which no path to a stable product was found, and the other five were off by 0.8 eV on average (about 80%). These checks, and any counts of repeated searches, are from calculations in our DFT code, another code. The quickest 26 of 28 steps that were searched afresh in both codes had the same sort of outcome, though in one a search found only a part of the path. Their r²SCAN+rVV10 barriers and other energies differed by a mean 0.018 eV (under 2%), and by at most 0.05 eV but for two reaction energies (0.13 and 0.28 eV), whose searches probably found different products. The other 2 weren't compared. RPBE has no dispersion term, so can put a state that dispersion binds, as it does a large adsorbed molecule, far too high. The methods' agreement is therefore also counted without it."}, {"for": ["1, (*Si)₂SiBr₂, bond to *Si (a back bond)", "2, (*Si)SiBr₃, bond to *Si (a back bond)"], "about": "Plane-wave PAW DFT on slabs in VASP 6.6.1, with no zero-point terms. A learned potential proposed the structures, r²SCAN+rVV10 converged them, and any other method is a single point on those. Where 17 saddles from the same search were set against experiments, mostly for small molecules on silicon and metals, r²SCAN+rVV10's energy from the gas was off by 0.38 eV on average (70% of their mean size), and too low in 16. Against seven measured activation energies of eliminations from silanes, halodisilanes and germanes in the gas, r²SCAN+rVV10 with zero-point terms was off by 0.18 eV on average (8%), and missed our mark on the changes between like reactions (0.28 eV off, or about 100% of their mean size). On those molecules ωB97M-V (7%) and CCSD(T) (5%) met our marks. The highest step of one atom's removal didn't predict the measured activation energies of eight whole etches of Si and SiO₂, and missed our mark. Three of those, all by halogens or their atoms, had a stage for which no path to a stable product was found, and the other five were off by 0.8 eV on average (about 80%). These checks, and any counts of repeated searches, are from calculations in our DFT code, another code. The quickest 26 of 28 steps that were searched afresh in both codes had the same sort of outcome, though in one a search found only a part of the path. Their r²SCAN+rVV10 barriers and other energies differed by a mean 0.018 eV (under 2%), and by at most 0.05 eV but for two reaction energies (0.13 and 0.28 eV), whose searches probably found different products. The other 2 weren't compared. RPBE has no dispersion term, so can put a state that dispersion binds, as it does a large adsorbed molecule, far too high. The methods' agreement is therefore also counted without it. A value “on a cluster” is a hybrid's on the slab, corrected to the named method on a cluster that is cut from it, and so isn't independent of that hybrid's."}], "agreement": {"margin": 0.03, "all methods but RPBE and ωB97M-V on a cluster": {"on_each_pair's_order": {"agree": 0, "disagree": 0, "too_close_to_tell": 3}}, "all methods": {"on_each_pair's_order": {"agree": 0, "disagree": 2, "too_close_to_tell": 1}}, "HSE06-D3(BJ) against r²SCAN+rVV10": {"on_each_pair's_order": {"agree": 0, "disagree": 0, "too_close_to_tell": 3}, "mean_difference": -0.0633, "mean_absolute_difference_as_percent_of_the_mean_size": 33.3}, "rev-vdW-DF2 against r²SCAN+rVV10": {"on_each_pair's_order": {"agree": 0, "disagree": 0, "too_close_to_tell": 3}, "mean_difference": -0.0167, "mean_absolute_difference_as_percent_of_the_mean_size": 8.8}, "RPBE against r²SCAN+rVV10": {"on_each_pair's_order": {"agree": 0, "disagree": 2, "too_close_to_tell": 1}, "mean_difference": 0.227, "mean_absolute_difference_as_percent_of_the_mean_size": 119.3}, "ωB97M-V on a cluster against r²SCAN+rVV10": {"on_each_pair's_order": {"agree": 1, "disagree": 0}, "mean_difference": -0.015, "mean_absolute_difference_as_percent_of_the_mean_size": 7.7}}}, {"quantity": "the reaction energy, in eV", "methods_and_checks": [{"for": ["0, (*Si)₂(*SiH)SiBr, bond to *Si (a back bond)", "0, (*Si)₂(*SiH)SiBr, bond to *SiH (a dimer bond)"], "about": "Plane-wave PAW DFT on slabs in VASP 6.6.1, with no zero-point terms. A learned potential proposed the structures, r²SCAN+rVV10 converged them, and any other method is a single point on those. Where 17 saddles from the same search were set against experiments, mostly for small molecules on silicon and metals, r²SCAN+rVV10's energy from the gas was off by 0.38 eV on average (70% of their mean size), and too low in 16. Against seven measured activation energies of eliminations from silanes, halodisilanes and germanes in the gas, r²SCAN+rVV10 with zero-point terms was off by 0.18 eV on average (8%), and missed our mark on the changes between like reactions (0.28 eV off, or about 100% of their mean size). On those molecules ωB97M-V (7%) and CCSD(T) (5%) met our marks. The highest step of one atom's removal didn't predict the measured activation energies of eight whole etches of Si and SiO₂, and missed our mark. Three of those, all by halogens or their atoms, had a stage for which no path to a stable product was found, and the other five were off by 0.8 eV on average (about 80%). These checks, and any counts of repeated searches, are from calculations in our DFT code, another code. The quickest 26 of 28 steps that were searched afresh in both codes had the same sort of outcome, though in one a search found only a part of the path. Their r²SCAN+rVV10 barriers and other energies differed by a mean 0.018 eV (under 2%), and by at most 0.05 eV but for two reaction energies (0.13 and 0.28 eV), whose searches probably found different products. The other 2 weren't compared. RPBE has no dispersion term, so can put a state that dispersion binds, as it does a large adsorbed molecule, far too high. The methods' agreement is therefore also counted without it."}, {"for": ["1, (*Si)₂SiBr₂, bond to *Si (a back bond)", "2, (*Si)SiBr₃, bond to *Si (a back bond)"], "about": "Plane-wave PAW DFT on slabs in VASP 6.6.1, with no zero-point terms. A learned potential proposed the structures, r²SCAN+rVV10 converged them, and any other method is a single point on those. Where 17 saddles from the same search were set against experiments, mostly for small molecules on silicon and metals, r²SCAN+rVV10's energy from the gas was off by 0.38 eV on average (70% of their mean size), and too low in 16. Against seven measured activation energies of eliminations from silanes, halodisilanes and germanes in the gas, r²SCAN+rVV10 with zero-point terms was off by 0.18 eV on average (8%), and missed our mark on the changes between like reactions (0.28 eV off, or about 100% of their mean size). On those molecules ωB97M-V (7%) and CCSD(T) (5%) met our marks. The highest step of one atom's removal didn't predict the measured activation energies of eight whole etches of Si and SiO₂, and missed our mark. Three of those, all by halogens or their atoms, had a stage for which no path to a stable product was found, and the other five were off by 0.8 eV on average (about 80%). These checks, and any counts of repeated searches, are from calculations in our DFT code, another code. The quickest 26 of 28 steps that were searched afresh in both codes had the same sort of outcome, though in one a search found only a part of the path. Their r²SCAN+rVV10 barriers and other energies differed by a mean 0.018 eV (under 2%), and by at most 0.05 eV but for two reaction energies (0.13 and 0.28 eV), whose searches probably found different products. The other 2 weren't compared. RPBE has no dispersion term, so can put a state that dispersion binds, as it does a large adsorbed molecule, far too high. The methods' agreement is therefore also counted without it. A value “on a cluster” is a hybrid's on the slab, corrected to the named method on a cluster that is cut from it, and so isn't independent of that hybrid's."}], "agreement": {"margin": 0.03, "all methods but RPBE and ωB97M-V on a cluster": {"on_each_pair's_order": {"agree": 3, "disagree": 1, "too_close_to_tell": 2}}, "all methods": {"on_each_pair's_order": {"agree": 3, "disagree": 2, "too_close_to_tell": 1}}, "HSE06-D3(BJ) against r²SCAN+rVV10": {"on_each_pair's_order": {"agree": 3, "disagree": 1, "too_close_to_tell": 2}, "mean_difference": 0.0875, "mean_absolute_difference_as_percent_of_the_mean_size": 26.8}, "rev-vdW-DF2 against r²SCAN+rVV10": {"on_each_pair's_order": {"agree": 5, "disagree": 0, "too_close_to_tell": 1}, "mean_difference": 0.0625, "mean_absolute_difference_as_percent_of_the_mean_size": 13.6}, "RPBE against r²SCAN+rVV10": {"on_each_pair's_order": {"agree": 5, "disagree": 0, "too_close_to_tell": 1}, "mean_difference": 0.235, "mean_absolute_difference_as_percent_of_the_mean_size": 129.6}, "ωB97M-V on a cluster against r²SCAN+rVV10": {"on_each_pair's_order": {"agree": 1, "disagree": 0}, "mean_difference": 0.09, "mean_absolute_difference_as_percent_of_the_mean_size": 16.1}}}]}